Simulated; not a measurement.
{"formula": "Al5C3N", "space_group": "P6_3/mmc", "property": "infrared spectrum", "method": {"name": "r²SCAN, from the harmonic vibrations at Γ and the Born charges", "program": "dft", "known_error": "In our tests of r²SCAN on 200 measured infrared and Raman lines of 41 crystals, half of the frequencies were within 1.6% and nine in ten within 7%, soft ones worst, but no intensity was compared with a measurement."}, "notes": ["By symmetry, the optical modes are 3A1g + 3E1g + 5E2g, seen in Raman spectra alone; 5A2u + 5E1u, seen in infrared spectra alone; and 5B1g + 4B2u + 4E2u, seen in neither.", "Only a few kinds of bond are examined in naming a mode's motion, so it may also stretch others.", "The lines are at their harmonic, transverse frequencies. Stability away from Γ wasn't calculated. Intensities are areas, averaged over directions and for a mole of the formula as it's written. A relative one has the largest as 100, and is null where symmetry forbids the line. Brackets give the direction of the field that is absorbed. Only the main shares of the kinetic energy are given.", "The remaining notes are on the crystal's structure and ground state.", "A measured crystal that otherwise matches it is reported with a distortion to a lower symmetry, which the calculated one lacks.", "The gap in r²SCAN is typically 20 to 30% too narrow, by our tests."], "caution": "Some of these results are doubtful; see the notes after them.", "values": {"infrared_active_lines": 10, "strongest_line_cm-1": 759, "its_intensity_km_per_mol": 3548, "total_intensity_km_per_mol": 13581, "highest_polar_longitudinal_frequency_cm-1": 893, "lines": [{"frequency_cm-1": 91, "symmetry": "E2g", "relative_intensity": null, "raman_active": true, "kinetic_energy": "Al 70%, C 18%"}, {"frequency_cm-1": 112, "symmetry": "E2u", "relative_intensity": null, "raman_active": false, "kinetic_energy": "Al 80%, C 20%"}, {"frequency_cm-1": 165, "symmetry": "B2u", "relative_intensity": null, "raman_active": false, "kinetic_energy": "Al 72%, C 28%"}, {"frequency_cm-1": 166, "symmetry": "B1g", "relative_intensity": null, "raman_active": false, "kinetic_energy": "Al 77%"}, {"frequency_cm-1": 168, "symmetry": "E1u (⊥ c)", "relative_intensity": 2, "raman_active": false, "kinetic_energy": "Al 78%, C 15%"}, {"frequency_cm-1": 204, "symmetry": "E1g", "relative_intensity": null, "raman_active": true, "kinetic_energy": "Al 74%, C 26%"}, {"frequency_cm-1": 226, "symmetry": "A2u (∥ c)", "relative_intensity": 32, "raman_active": false, "kinetic_energy": "Al 74%, C 25%"}, {"frequency_cm-1": 228, "symmetry": "E2u", "relative_intensity": null, "raman_active": false, "kinetic_energy": "Al 74%, C 26%"}, {"frequency_cm-1": 279, "symmetry": "E2g", "relative_intensity": null, "raman_active": true, "kinetic_energy": "Al 94%"}, {"frequency_cm-1": 288, "symmetry": "E1g", "relative_intensity": null, "raman_active": true, "kinetic_energy": "Al 97%"}, {"frequency_cm-1": 300, "symmetry": "E1u (⊥ c)", "relative_intensity": 0, "raman_active": false, "kinetic_energy": "Al 73%, N 16%"}, {"frequency_cm-1": 304, "symmetry": "E2g", "relative_intensity": null, "raman_active": true, "kinetic_energy": "Al 78%"}, {"frequency_cm-1": 317, "symmetry": "A1g", "relative_intensity": null, "raman_active": true, "kinetic_energy": "Al 85%, C 15%"}, {"frequency_cm-1": 355, "symmetry": "B1g", "relative_intensity": null, "raman_active": false, "kinetic_energy": "Al 96%"}, {"frequency_cm-1": 389, "symmetry": "A2u (∥ c)", "relative_intensity": 0, "raman_active": false, "kinetic_energy": "Al 92%"}, {"frequency_cm-1": 408, "symmetry": "B2u", "relative_intensity": null, "raman_active": false, "kinetic_energy": "Al 88%"}, {"frequency_cm-1": 433, "symmetry": "E1u (⊥ c)", "relative_intensity": 95, "raman_active": false, "kinetic_energy": "C 83%, Al 17%", "motion": "stretches Al–C"}, {"frequency_cm-1": 433, "symmetry": "E2u", "relative_intensity": null, "raman_active": false, "kinetic_energy": "C 83%, Al 17%", "motion": "stretches Al–C"}, {"frequency_cm-1": 508, "symmetry": "B1g", "relative_intensity": null, "raman_active": false, "kinetic_energy": "Al 82%, C 15%"}, {"frequency_cm-1": 520, "symmetry": "A1g", "relative_intensity": null, "raman_active": true, "kinetic_energy": "Al 88%"}, {"frequency_cm-1": 531, "symmetry": "A2u (∥ c)", "relative_intensity": 87, "raman_active": false, "kinetic_energy": "Al 34%, C 33%, N 33%", "motion": "stretches Al–C and Al–N"}, {"frequency_cm-1": 619, "symmetry": "B2u", "relative_intensity": null, "raman_active": false, "kinetic_energy": "C 82%, Al 18%", "motion": "stretches Al–C"}, {"frequency_cm-1": 647, "symmetry": "E1u (⊥ c)", "relative_intensity": 35, "raman_active": false, "kinetic_energy": "N 70%, Al 30%", "motion": "stretches Al–N"}, {"frequency_cm-1": 647, "symmetry": "E2g", "relative_intensity": null, "raman_active": true, "kinetic_energy": "N 70%, Al 30%", "motion": "stretches Al–N"}, {"frequency_cm-1": 659, "symmetry": "A2u (∥ c)", "relative_intensity": 30, "raman_active": false, "kinetic_energy": "C 71%, N 18%", "motion": "stretches Al–C"}, {"frequency_cm-1": 758, "symmetry": "E2u", "relative_intensity": null, "raman_active": false, "kinetic_energy": "C 71%, Al 29%", "motion": "stretches Al–C"}, {"frequency_cm-1": 758, "symmetry": "E1g", "relative_intensity": null, "raman_active": true, "kinetic_energy": "C 71%, Al 29%", "motion": "stretches Al–C"}, {"frequency_cm-1": 759, "symmetry": "E1u (⊥ c)", "relative_intensity": 100, "raman_active": false, "kinetic_energy": "C 71%, Al 29%", "motion": "stretches Al–C"}, {"frequency_cm-1": 760, "symmetry": "E2g", "relative_intensity": null, "raman_active": true, "kinetic_energy": "C 72%, Al 28%", "motion": "stretches Al–C"}, {"frequency_cm-1": 786, "symmetry": "B1g", "relative_intensity": null, "raman_active": false, "kinetic_energy": "N 82%, Al 17%", "motion": "stretches Al–N"}, {"frequency_cm-1": 806, "symmetry": "A2u (∥ c)", "relative_intensity": 3, "raman_active": false, "kinetic_energy": "C 45%, N 40%, Al 15%", "motion": "stretches Al–C and Al–N"}, {"frequency_cm-1": 848, "symmetry": "B2u", "relative_intensity": null, "raman_active": false, "kinetic_energy": "C 78%, Al 22%", "motion": "stretches Al–C"}, {"frequency_cm-1": 859, "symmetry": "A1g", "relative_intensity": null, "raman_active": true, "kinetic_energy": "C 73%, Al 27%", "motion": "stretches Al–C"}, {"frequency_cm-1": 860, "symmetry": "B1g", "relative_intensity": null, "raman_active": false, "kinetic_energy": "C 71%, Al 28%", "motion": "stretches Al–C"}]}, "structure": {"cell": {"a": 3.328, "c": 20.805}, "sites": [["Al", "2c", "1/3", "2/3", 0.25], ["Al", "4e", 0, 0, 0.1541], ["Al", "4f", "1/3", "2/3", 0.0479], ["C", "2a", 0, 0, 0], ["C", "4f", "1/3", "2/3", 0.1401], ["N", "2b", 0, 0, 0.25]], "relaxed_in": "r²SCAN", "starting_structure": "a calculated one from the Alexandria database"}, "ground_state": {"method": "r²SCAN", "program": "dft", "energy_above_hull_meV_per_atom": 47, "magnetic_order": "none"}, "notes_on_the_results": {"notes": ["The second strongest line, at 433 cm⁻¹, is 95% as strong as the strongest, so a small error could make them change places.", "The Born charges, as means over directions and each element's atoms, are 2.56 for Al, −3.21 for C and −3.18 for N. A line's dipole needn't follow from the mean Born charges, since their principal values run from 2.35 to 4.31 for Al and from −4.33 to −2.60 for N."]}, "run_times": {"this_property": ["r²SCAN DFPT Γ-point phonons, permittivity and Born charges with their ground state (18 atoms, 128 k-points, further k-points of its own for the field's response): 26 s on 16 vCPUs (AMD EPYC)."]}}